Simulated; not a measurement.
{"formula": "BaMg8Ag4", "space_group": "I4/mmm", "property": "plasma frequency and Fermi velocity", "method": {"name": "r²SCAN", "program": "The DFT code and BoltzTraP2 26.3.1", "known_error": "In our tests on 28 metals, its plasma frequencies missed the measured ones by 13% in the median and were mostly too high, most of all in the magnets Fe and FeSn, at 1.7 and 2.6 times the measured."}, "notes": ["BoltzTraP2 interpolated the bands from 9255 irreducible k-points. The sums over the Fermi surface are at 300 K, without spin–orbit coupling. The plasma frequency is Drude's, unscreened. All electrons are taken to have one mean free path λ, which isn't calculated. Correlations that make electrons heavier are left out."], "values": {"plasma_frequency_eV": 4.76, "rms_fermi_velocity_1e5_m_per_s": 5.75, "resistivity_times_mean_free_path_1e-16_ohm_m2": 13.8, "lowest_plasma_frequency_eV": 4.67, "highest_plasma_frequency_eV": 4.95, "resistivity_times_mean_free_path_along_best_axis_1e-16_ohm_m2": 12.7, "resistivity_times_mean_free_path_along_worst_axis_1e-16_ohm_m2": 14.5}, "structure": {"cell": {"a": 10.062, "c": 5.678}, "sites": [["Ba", "2a", 0, 0, 0], ["Mg", "8i", 0.3497, 0, 0], ["Mg", "8j", 0.2768, 0.5, 0], ["Ag", "8f", 0.25, 0.25, 0.25]], "relaxed_in": "r²SCAN", "starting_structure": "a calculated one from the Alexandria database"}, "ground_state": {"method": "r²SCAN", "program": "dft", "energy_above_hull_meV_per_atom": 37, "magnetic_order": "none"}, "notes_on_the_results": {"notes": ["The plasma frequency is 4.67 eV in the ab plane and 4.95 along c, with a root mean square of 4.76. On their own k-mesh, these sums have 0.58 states per eV and atom at the Fermi level.", "The resistivity times λ is 14.5 × 10⁻¹⁶ Ω m² in the ab plane and 12.7 along c, with a harmonic mean of 13.8."]}, "run_times": {"this_property": ["r²SCAN single point with band energies (13 atoms, 160 k-points, bands at 36 k-points): 22 s on 4 vCPUs (AMD EPYC).", "r²SCAN single point with band energies, 23 runs (13 atoms, 160 k-points): from 13 s (bands at 84 k-points) to 82 s (bands at 883 k-points) on 16 vCPUs, summing to 14 min.", "BoltzTraP2, band interpolation and Boltzmann transport, 5 runs (13 atoms, 9 bands): from 4 s (36 irreducible k-points) to 21 s (1,269 irreducible k-points) on 4 vCPUs (Intel Xeon), summing to 45 s.", "BoltzTraP2, band interpolation and Boltzmann transport, 2 runs (13 atoms, 9 bands): 79 s (3,534 irreducible k-points) and 7.3 min (9,255 irreducible k-points) on 32 vCPUs (AMD EPYC).", "Together these used 8.3 vCPU-hours."]}}